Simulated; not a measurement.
{"formula": "Ag7NiF12", "space_group": "R-3", "property": "band gap", "method": {"name": "HSE06, without phonons or spin–orbit coupling", "program": "dft", "known_error": "In our tests HSE06 and r²SCAN disagreed on which magnets are half-metals, as on Co₂MnSi and Co₂FeSi, and we have no test of one spin's gap against measurement."}, "notes": ["HSE06 exaggerates a metal's splitting of the spins, and can make a half-metal of one that really has no such gap, or no moments.", "The calculation keeps the crystal's symmetry, so it could miss a gap that needs orbitals or charges to order, or atoms to pair.", "The remaining notes are on the crystal's structure and ground state.", "r²SCAN+U can choose the wrong magnetic order, or give one to a crystal that really has none."], "caution": "The crystal's structure or ground state is in some doubt; see the notes after the results.", "values": {"band_gap_eV": 0.0, "gap_of_one_spin_eV": 3.53, "sizes_of_the_largest_moments_within_atomic_spheres_μB": {"Ni": 1.76, "Ag": 0.31, "F": 0.14}}, "structure": {"cell": {"a": 15.493, "c": 5.869}, "sites": [["Ag", "3a", 0, 0, 0], ["Ag", "18f", 0.076, 0.2454, 0.5053], ["Ni", "3b", 0, 0, 0.5], ["F", "18f", 0.0467, 0.6031, 0.0202], ["F", "18f", 0.0458, 0.9247, 0.6967]], "relaxed_in": "r²SCAN+U (U = 2.4 eV on Ni)", "starting_structure": "a calculated one from the Alexandria database"}, "ground_state": {"method": "r²SCAN+U", "program": "dft", "energy_above_hull_meV_per_atom": 93, "band_gap_eV": 0.0, "magnetic_order": "ferromagnetic"}, "notes_on_the_results": {"notes": ["It is a half-metal in HSE06: the majority spin has a gap of 3.53 eV, with the Fermi level about 0.8 eV above the gap's lower edge.", "In r²SCAN+U it is a half-metal too.", "The remaining notes are on the crystal's structure and ground state.", "The ground state's Fermi level lies about 0.6 eV below a gap of about 1.5 eV, with 3 holes between them for every 20 atoms.", "The crystal comes out as a metal with its U, which suits insulators: a U favours moments, and an order of charges or orbitals that would open a gap can be missed."]}, "run_times": {"this_property": ["HSE06 single point with band energies, 2 runs (20 atoms, 54 k-points, bands at 7 k-points, spin-polarised): 9.3 to 16 min each on 32 vCPUs.", "PBEsol+U single point, 2 runs (20 atoms, 7 k-points, spin-polarised): 12 s each on 4 vCPUs (AMD EPYC).", "PBEsol+U search for the lowest filling of the orbitals (20 atoms, 7 k-points, spin-polarised, light settings): 1.7 min on 4 vCPUs (AMD EPYC).", "Together these used 14 vCPU-hours."]}}